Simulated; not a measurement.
{"formula": "Li3Zn2SbO6", "space_group": "C2/m", "property": "point defect", "of": {"defect": "Zn on Li's site", "site": ["Li", "4g", 0, 0.329, 0]}, "method": {"name": "r²SCAN supercell at one k-point, searched from several starting structures in PBEsol, corrected for its size, and set against HSE06's band edges", "program": "VASP 6.6.1, with our DFT code for the band edges and the permittivity, and pydefect 0.10.1 for the correction"}, "notes": ["Charges from +1 to −1 were calculated, in a supercell of 96 atoms whose images lie 10.4 Å apart. There, at one mean-value k-point, away from Γ, VASP relaxed twelve defect structures with PBEsol, and then, with r²SCAN, the best at each charge that the defect held. A relaxation stops, often at its first step in the second functional, once it is predicted to gain under 4 meV more in the first or 8 meV in the second, and that gain is counted. One that runs out of steps may have up to 50 meV left. The size correction (after Kumagai and Oba) uses a static permittivity of 14 to 25 by axis. Of two sites it is on the one that is lowest at a charge of +1, by 0.02 eV in PBEsol. Its other charges were started only there, and on another site its levels may differ.", "The remaining notes are on the crystal's structure and ground state.", "The gap in r²SCAN is typically 20 to 30% too narrow, by our tests."], "caution": "Some of these results are doubtful; see the notes after them.", "structure": {"cell": {"a": 5.246, "b": 9.035, "c": 5.181, "beta": 110.21}, "sites": [["Li", "2a", 0, 0, 0], ["Li", "4g", 0, 0.329, 0], ["Zn", "4h", 0, 0.1664, 0.5], ["Sb", "2d", 0, 0.5, 0.5], ["O", "4i", 0.263, 0, 0.7284], ["O", "8j", 0.235, 0.3425, 0.7356]], "relaxed_in": "r²SCAN", "starting_structure": "a calculated one from the Materials Project"}, "values": {"host_band_gap_eV": 4.55, "stable_charges": [1, 0], "further_charges_may_be_stable": true, "transition_levels": [{"charges": "+1/0", "above_valence_band_eV": null, "below_conduction_band_eV": null}], "formation_energy_with_fermi_level_at_valence_band_top_eV": {"+1": -2.29, "0": null, "-1": 6.35}, "formation_energy_with_fermi_level_in_mid_gap_eV": -0.01, "growth_for_these_energies": {"favours_the_defect": "most", "chemical_potentials_from_elements_at_0_K_eV": {"Zn": -0.86, "Li": -2.18}, "in_equilibrium_with": ["the phases into which the crystal would decompose, in its place", "solid ZnO from the Materials Project", "solid Li₃SbO₄ from the Materials Project", "solid LiSbO₂ from the Materials Project"]}, "opposite_growth": {"chemical_potentials_from_elements_at_0_K_eV": {"Zn": -2.17, "Li": -2.57}, "in_equilibrium_with": ["the phases into which the crystal would decompose, in its place", "O₂ gas at 1000 K and 1 bar", "solid ZnO from the Materials Project", "solid Li₃SbO₄ from the Materials Project", "solid Li₅SbO₅ from the Materials Project"], "adds_to_formation_energy_eV": 0.92}, "unpaired_electrons": {"+1": 0, "0": 1}}, "ground_state": {"method": "r²SCAN", "program": "our DFT code", "energy_above_hull_meV_per_atom": 13, "magnetic_order": "none"}, "notes_on_the_results": {"notes": ["Aligned by the mean electrostatic potential, HSE06's valence-band top lies 0.94 eV below r²SCAN's, and its conduction-band bottom 0.28 eV above r²SCAN's, whose gap is 3.33 eV with the supercell's settings. These values leave out spin–orbit coupling, which hardly changes the ground state's gap. Unless it is said below, a deep level stays put while those edges move, so its depth changes by that edge's shift.", "It isn't known whether the defect can turn negative.", "At a charge of +1, it has 6 O at 2.09 to 2.16 Å, where Li had 6 O at 2.14 to 2.21 Å. At a charge of 0 the defect has the localised electron. 29% of its orbital is on one Sb, with 61% in all on six O nearby. The Sb's 6 bonds to O, of 1.98 to 2.02 Å, lengthen by between 0.10 and 0.17 Å.", "These energies put the crystal 13 meV per atom above its competing phases of other formulas, which is within the functional's error, so it is taken as level with them, which narrows the chemical potentials' range or fixes them.", "The following capture's numbers are only for information, and aren't settled, since the energy of one of its two charges isn't. At a charge of 0 the defect can capture a hole from the valence-band top, which frees 4.09 eV. The atoms then move, by 1.5 amu^½ Å in mass-weighted distance, and give 1.61 eV to phonons, so the emission peaks at 2.48 eV. Of that relaxation, 0.43 eV is the correction for the cell's size, mostly for the ions' polarisation beyond it. The motion and its forces are only those within the cell. By the forces that set off that motion, the phonons' mean energy is 67 meV, and so the Huang–Rhys factor is 24. That makes the band 0.77 eV wide at half its height in the cold, and 0.83 eV at 300 K. The two states' parabolas cross 0.96 eV up, which is the classical barrier to capture without light. Any error in HSE06's gap passes into these energies.", "At a charge of 0 the electron is loosely trapped. In our tests such ones came out up to 1.1 eV deeper than in HSE06, so that charge's energy and levels aren't settled.", "These numbers aren't settled, and are only for information. With the Fermi level at the valence-band top, the formation energy came out at 1.80 eV at a charge of 0. A localised carrier's energy is from an orbital of the distorted cell without it, and moves with its band edge from r²SCAN to HSE06. Counted from the valence-band top, the runs put the level (+1/0) at 4.09 eV.", "O₂ is taken as no richer than at 1000 K and 1 bar, and all else is at 0 K. With the Fermi level less than 2.29 eV above the valence-band top its energy is below zero, so it would form until it had pushed the Fermi level back.", "Only the nearest neighbours are listed, so longer bonds may be left out. HSE06 often makes so wide a gap too narrow, by a few tenths of an eV or, in the widest, by over 2 eV, so levels may lie further from one edge or both than is given, and one just inside the true gap may be missed. The edges' error also passes into the formation energies of charged states, and of those with a shallow or localised carrier."], "on_the_method": {"known_error": "This sort of defect wasn't checked systematically, but donors' levels deeper than 0.1 eV were 0.4 eV from measured ones on average, and anion vacancies' 0.6 eV; formation energies were 0.5 eV off for Schottky and Frenkel pairs, nearly all in halides, and a like calculation of neutral oxygen vacancies was 0.8 eV off."}}, "run_times": {"this_property": ["Our DFT code, r²SCAN single point (12 atoms, 100 k-points): 9 s on 4 vCPUs (AMD EPYC).", "Our DFT code, HSE06 single point with band energies (12 atoms, 40 k-points, bands at 2 k-points): 23 s on 16 vCPUs (AMD EPYC).", "Our DFT code, r²SCAN single point with band energies (12 atoms, 180 k-points, bands at 4 k-points): 12 s on 4 vCPUs (AMD EPYC).", "Our DFT code, r²SCAN DFPT Γ-point phonons, permittivity and Born charges with their ground state (12 atoms, 100 k-points, further k-points of its own for the field's response): 21 s on 16 vCPUs (AMD EPYC).", "pydefect, finite-size charge corrections, 14 runs: 2 to 3 s each on 4 vCPUs (AMD EPYC), summing to 31 s.", "Its runs, timed or not, include those on the perfect crystal, and any on an element, but not those behind its hull of competing phases."]}}